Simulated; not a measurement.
{"formula": "Mg2ZrNi9", "space_group": "R-3m", "property": "magnetocrystalline anisotropy and orbital moments", "method": {"name": "r²SCAN with spin–orbit coupling, in the projected form, by second variation, summed by tetrahedra, without the spins' canting", "program": "dft", "known_error": "On 20 ferromagnetic metals in our tests, given their measured structures and orders, it had the measured easy direction for 16 and the anisotropy constant within a factor of two for 10, but another order can reverse its sign. r²SCAN has no unique form for spins that can tilt. On 60 random magnets with small cells, in the DFT code but with smearing, older PAW data and coarser k-meshes, the spin–orbit part in its multicollinear form, which we trust less, differed from the projected form's by a median of 21%, and had the other sign for 6."}, "notes": ["The anisotropy is for 0 K, and includes the dipolar energy. We haven't tested the orbital moments against measurements.", "An element's sites are numbered as they come in the structure."], "caution": "The crystal's structure or ground state is in some doubt; see the notes after the results.", "values": {"anisotropy_constant_MJ_per_m3": -0.45, "anisotropy_energy_meV_per_magnetic_atom": -0.047, "easy_plane_at_right_angles_to": "c", "direction_is_clear_of_the_k_point_error": true, "field_that_turns_it_out_of_the_plane_T": 5.5, "spin_magnetisation_T": 0.21, "orbital_moments_μB": {"spins along c": {"Zr": -0.004, "Ni1": 0.014, "Ni2": 0.014, "Ni3": 0.028}, "spins along a": {"Zr": -0.005, "Ni1": 0.019, "Ni2": 0.02, "Ni3": 0.028}}}, "structure": {"cell": {"a": 4.735, "c": 23.37}, "sites": [["Mg", "6c", 0, 0, 0.1431], ["Zr", "3a", 0, 0, 0], ["Ni", "3b", 0, 0, 0.5], ["Ni", "6c", 0, 0, 0.334], ["Ni", "18h", 0.1655, 0.8345, 0.2498]], "relaxed_in": "r²SCAN", "starting_structure": "a calculated one from the Alexandria database"}, "ground_state": {"method": "r²SCAN", "program": "dft", "energy_above_hull_meV_per_atom": 10, "magnetic_order": "ferromagnetic"}, "notes_on_the_results": {"notes": ["Spin–orbit coupling is added to the collinear state by second variation. In r²SCAN the spin moments within atomic spheres are Zr −0.09, Ni1 0.28, Ni2 0.31, Ni3 0.39 μB.", "The spins lie in the plane at right angles to c. Along c they cost 0.047 meV per magnetic atom more, so K = −0.45 MJ/m³, to within about 0.06 from the k-points and how they are summed.", "In meV per magnetic atom, the energy along a less that along c is made of −0.0362 from spin–orbit coupling in second variation with smearing, −0.0111 from removing the smearing and +0.0001 from the dipolar fields between the atoms (without a sample's shape). Half the change in each element's spin–orbit energy is Mg +0.0000, Zr +0.0003, Ni −0.0355. That splits what two elements cause together equally between them, and would add up to the first part if second order were exact.", "Orbital moments are means over a site's atoms, projected on orthogonalised (Löwdin) atomic orbitals, in second variation, and positive where parallel to the atom's spin.", "As a magnet it has no easy axis, and so no magnetic hardness.", "The dipolar part is summed over the spin density of the run without spin–orbit coupling. It leaves out each atom's field on itself, taking an atom to be all the points that lie nearest to it.", "In its projected form, r²SCAN sees the spin density only along the direction that is being tested, so a tilt of the spins away from that direction has no exchange field. Symmetry lets the spins cant when they lie along some of these directions. The projected form leaves out the energy of that canting, which can exceed the whole anisotropy, and reverse its sign.", "The finest k-mesh has 2,048 points. The directions' energies are summed on it by tetrahedra, which have no smearing but converge more slowly with the k-mesh. The density, the spin and orbital moments and the elements' shares have a Gaussian smearing of 0.1 eV. The PAW data and the cutoff, of 528 eV, are the defaults of the DFT code.", "The remaining notes are on the crystal's structure and ground state.", "DFT often gives a metal weak moments that the real one lacks, so this one's may not be real."]}, "run_times": {"this_property": ["r²SCAN single point (12 atoms, 256 k-points, spin-polarised): 27 s on 4 vCPUs (Intel Xeon).", "NumPy and SciPy, dipolar sum over the spin density: 7 s on 4 vCPUs (Intel Xeon).", "r²SCAN single point with force-theorem magnetic anisotropy, continued from the converged state (12 atoms, 256 k-points, 2,048-point k-mesh for the non-self-consistent bands, spin-polarised): 4.0 min on 4 vCPUs (Intel Xeon).", "Together these used 18 vCPU-minutes."]}}